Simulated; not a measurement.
{"formula": "Sr2I3Br", "space_group": "C2/m", "property": "spin–orbit splittings at the band edges", "method": {"name": "r²SCAN with spin–orbit coupling", "program": "dft", "known_error": "In our tests on 11 semiconductors with no atom heavier than tellurium, r²SCAN's split-off energies were typically 5% under the measured ones (in Carrier and Wei, arXiv:cond-mat/0403409), while its gaps are usually too narrow, and its spin splittings have had only one test against measurement (Sakano et al., arXiv:1205.3005)."}, "notes": ["The bands, and so the gap, were made self-consistent with spin–orbit coupling, with no atom moved.", "The crystal has an inversion, which with time reversal keeps every level twofold, so no band's spins are split.", "Coordinates of k are in the reciprocal axes of the conventional cell.", "The remaining notes are on the crystal's structure and ground state.", "The gap of a halide in r²SCAN+rVV10 is typically 25 to 35% too narrow, by our tests.", "With spin–orbit coupling a gap in r²SCAN+rVV10 is usually too narrow, so it needn't be nearer the real one than the gap without."], "caution": "Some of these results are doubtful; see the notes after them.", "structure": {"cell": {"a": 18.447, "b": 4.862, "c": 12.352, "beta": 116.01}, "sites": [["Sr", "4i", 0.112, 0, 0.4258], ["Sr", "4i", 0.357, 0, 0.1696], ["I", "4i", 0.1577, 0, 0.0188], ["I", "4i", 0.2796, 0, 0.3857], ["I", "4i", 0.4471, 0, 0.7732], ["Br", "4i", 0.0734, 0, 0.6546]], "relaxed_in": "r²SCAN+rVV10", "starting_structure": "a calculated one from the Alexandria database"}, "values": {"r²SCAN_gap_without_the_coupling_eV": 4.3, "r²SCAN_gap_with_the_coupling_eV": 4.05, "valence_top_at": "Γ", "conduction_bottom_at": "zone-boundary point k = (1, 0, 0)", "valence_spin_splitting_meV": 0, "valence_spin_splitting_coefficient_α_eV_Å": 0, "conduction_spin_splitting_meV": 0, "conduction_spin_splitting_coefficient_α_eV_Å": 0}, "ground_state": {"method": "r²SCAN+rVV10", "program": "dft", "energy_above_hull_meV_per_atom": 25, "magnetic_order": "none"}, "notes_on_the_results": {"notes": ["Without the coupling, the valence edge at Γ has three levels within 285 meV. With it, the second pair of levels there lies 151 meV lower than the first, and the third 423 meV lower. The closest fit to one threefold level has a split-off energy of 279 meV. That doesn't count as a value, since without the coupling another level lies only 56 meV beyond them, and may be among those pairs.", "Without the coupling, the conduction edge isn't a threefold level that lies clear of the other bands, so it gets no split-off energy."]}, "run_times": {"this_property": ["r²SCAN single point (12 atoms, 24 k-points): 13 s on 4 vCPUs (Intel Xeon).", "r²SCAN single point (12 atoms, 96 k-points): 14 s on 16 vCPUs (Intel Xeon).", "r²SCAN single point with band energies, 2 runs (12 atoms, 24 k-points): 15 s (bands at 61 k-points) and 16 s (bands at 43 k-points) on 16 vCPUs (Intel Xeon).", "r²SCAN single point with band energies (12 atoms, 24 k-points, bands at 11 k-points): 18 s on 4 vCPUs (Intel Xeon).", "r²SCAN+SOC single point with band energies (12 atoms, 24 k-points, with a search for the band edges over many further k-points): 29 s on 16 vCPUs (Intel Xeon).", "Together these used 22 vCPU-minutes."]}}